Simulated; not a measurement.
{"formula": "La2Mn3IrSi4", "space_group": "P-4m2", "property": "orbital make-up of the electronic states", "method": {"name": "r²SCAN, with Löwdin's projections of the states", "program": "our DFT code", "known_error": "In our tests on 61 crystals, our DFT code and VASP agreed within 0.05 eV on a centre and 1 point on a share nine times in ten, but another choice of orbitals often changes a share by 10 to 60% of itself, and typically moves a centre by 0.1 eV, or by 0.3 for an early metal's d and 0.7 for a metal's p."}, "notes": ["Our DFT code projects the states on free atoms' orbitals, made orthogonal by Löwdin's method, and our own script averages over energy, so counts and shares are approximate.", "A shell's centre is the mean energy of the middle 80% of its filled states, over all its element's atoms, and its marks are the means around their 10% and 90% points. Its count includes its share of the bonds, so a formally empty shell has one too.", "Energies are from the Fermi level, and states are counted down to −12 eV, or −17 for La 5d and Si 3p. A shell may have gaps between its marks, so its centre is a mean and needn't be a level. Weight in a distant band can pull a mark far out, and the centre too.", "Densities of states are of both spins, and are converged to about 5%, except beside narrow peaks and in dips. Those at the Fermi level are averaged over about 0.1 eV, so beside a steep edge they take in its tail.", "The rest of the states lies in shells that aren't named, such as most elements' outer s, or in no orbital, as between the atoms. Most metals' empty p shells aren't projected on, so their neighbours' counts and shares take in part of that weight.", "The d shell of La is wide enough to take in part of the neighbours' states, so its weight in the filled states and at the Fermi level can be too high.", "The f shell of La is empty in the free atom, so its count is mixed in from other states, and its weight in the filled states and at the Fermi level depends much on the projection.", "These states are calculated without spin–orbit coupling, which would split Ir 5d.", "The remaining notes are on the crystal's structure and ground state.", "r²SCAN can give a metal moments that are too large, or that the real one lacks, and can choose the wrong order."], "structure": {"cell": {"a": 4.171, "c": 10.461}, "sites": [["La", "2g", 0, 0.5, 0.2539], ["Mn", "1a", 0, 0, 0], ["Mn", "1b", 0.5, 0.5, 0], ["Mn", "1c", 0.5, 0.5, 0.5], ["Ir", "1d", 0, 0, 0.5], ["Si", "2g", 0, 0.5, 0.6228], ["Si", "2g", 0, 0.5, 0.8647]], "relaxed_in": "r²SCAN", "starting_structure": "a calculated one, made by putting other elements into a structure from the Materials Project or the Crystallography Open Database and relaxing it with the learned potential PET-OMat"}, "values": {"filled_shells": {"La 5d": {"electrons_per_atom": 2.3, "centre_eV": -3.03, "lower_mark_eV": -8.1, "upper_mark_eV": -0.7}, "La 4f": {"electrons_per_atom": 0.2, "centre_eV": -2.22, "lower_mark_eV": -5.6, "upper_mark_eV": -0.4}, "Mn 3d": {"electrons_per_atom": 5.6, "centre_eV": -3.34, "lower_mark_eV": -4.7, "upper_mark_eV": -1.4}, "Ir 5d": {"electrons_per_atom": 8.1, "centre_eV": -3.47, "lower_mark_eV": -5.5, "upper_mark_eV": -1.4}, "Si 3p": {"electrons_per_atom": 3.1, "centre_eV": -3.46, "lower_mark_eV": -6.2, "upper_mark_eV": -1.3}}, "states_at_the_fermi_level_per_eV_per_atom": 0.41, "mean_states_per_eV_per_atom_in_ranges_from_the_fermi_level": {"−1.5 to 0 eV": 0.41, "−0.3 to 0 eV": 0.24, "0 to 0.3 eV": 0.78, "0 to 1.5 eV": 0.82}, "shares_at_the_fermi_level_percent": {"Mn 3d": 44, "Si 3p": 15, "La 5d": 14, "Ir 5d": 11, "La 4f": 4, "the rest": 12}, "states_at_the_fermi_level_per_eV_per_atom_of_its_element": {"La 5d": 0.29, "La 4f": 0.074, "Mn 3d": 0.61, "Ir 5d": 0.45, "Si 3p": 0.15}}, "ground_state": {"method": "r²SCAN", "program": "our DFT code", "energy_above_hull_meV_per_atom": 8, "magnetic_order": "ferrimagnetic"}, "notes_on_the_results": {"notes": ["Within 1.5 eV of the Fermi level the density of states, per eV and atom and averaged over about 0.1 eV, is highest (0.94) at +1.10 eV. Within 1.5 eV of the Fermi level it is lowest (0.22) at −0.20 eV."]}, "run_times": {"this_property": ["Our DFT code, r²SCAN single point with density of states (10 atoms, 324 k-points, 1,792-point k-mesh for the density of states, spin-polarised): 69 s on 16 vCPUs (AMD EPYC)."]}}